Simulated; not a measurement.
{"formula": "Ce4NpS10", "space_group": "I4/m", "property": "orbital make-up of the electronic states", "method": {"name": "r²SCAN, with Löwdin's projections of the states", "program": "our DFT code", "known_error": "In our tests on 61 crystals, our DFT code and VASP agreed within 0.05 eV on a centre and 1 point on a share nine times in ten, but another choice of orbitals often changes a share by 10 to 60% of itself, and typically moves a centre by 0.1 eV, or by 0.3 for an early metal's d and 0.7 for a metal's p."}, "notes": ["Our DFT code projects the states on free atoms' orbitals, made orthogonal by Löwdin's method, and our own script averages over energy, so counts and shares are approximate.", "A shell's centre is the mean energy of the middle 80% of its filled states, over all its element's atoms, and its marks are the means around their 10% and 90% points. Its count includes its share of the bonds, so a formally empty shell has one too.", "In reality the 5f states of Np are much changed by spin–orbit coupling and by correlation, which are left out, so their figures are only a rough guide.", "The shares of the highest filled and the lowest empty state are means over any states that are degenerate with them. Those within 0.3 eV can differ, since a flatter band nearby can outweigh that state.", "The rest of the states lies in shells that aren't named, such as most elements' outer s, or in no orbital, as between the atoms. Most metals' empty p shells aren't projected on, so their neighbours' counts and shares take in part of that weight.", "The d shells of Ce and Np are wide enough to take in part of the neighbours' states, so their weight in the filled states can be too high.", "These states are calculated without spin–orbit coupling, which would split Ce 4f.", "The remaining notes are on the crystal's structure and ground state.", "r²SCAN leaves the 4f electron of trivalent Ce at the Fermi level, which can make an insulator a metal. A partly filled 4f shell has several states in r²SCAN, and a calculation can end in one that is up to 0.1 eV per atom above the lowest.", "A partly filled 5f shell has several states in r²SCAN, and a calculation can end in one that is up to 0.1 eV per atom above the lowest, with another gap and another ranking of the magnetic orders.", "The ground state's moments on neptunium are the spins alone, without the orbital moments that spin–orbit coupling brings. The real moments on neptunium, and their order, may be quite different, or they may vanish.", "r²SCAN puts the filled 5f levels of neptunium too high and the empty ones too low, so the real gap may be much wider than r²SCAN's.", "With spin–orbit coupling a gap in r²SCAN is usually too narrow, so it needn't be nearer the real one than the gap without.", "r²SCAN can choose the wrong magnetic order, or give one to a crystal that really has none."], "caution": "The crystal's structure or ground state is in some doubt; see the notes after the results.", "structure": {"cell": {"a": 10.35, "c": 6.546}, "sites": [["Ce", "8h", 0.2003, 0.4001, 0], ["Np", "2a", 0, 0, 0], ["S", "4d", 0, 0.5, 0.25], ["S", "16i", 0.0995, 0.1982, 0.2476]], "relaxed_in": "r²SCAN", "starting_structure": "a calculated one from the Alexandria database"}, "values": {"filled_shells": {"Ce 5d": {"electrons_per_atom": 2.0, "centre_eV": null, "lower_mark_eV": null, "upper_mark_eV": -0.6}, "Ce 4f": {"electrons_per_atom": 1.1, "centre_eV": -0.73, "lower_mark_eV": -2.2, "upper_mark_eV": -0.1}, "Np 6d": {"electrons_per_atom": 2.2, "centre_eV": null, "lower_mark_eV": null, "upper_mark_eV": -0.8}, "Np 5f": {"electrons_per_atom": 4.0, "centre_eV": -0.39, "lower_mark_eV": -1.8, "upper_mark_eV": 0.0}, "S 3p": {"electrons_per_atom": 4.4, "centre_eV": -1.83, "lower_mark_eV": -3.3, "upper_mark_eV": -0.3}}, "shares_within_0.3_eV_of_the_valence_band_top_percent": {"S 3p": 53, "Np 5f": 27, "Ce 4f": 13, "Ce 5d": 4, "Np 6d": 1, "the rest": 2}, "shares_within_0.3_eV_of_the_conduction_band_bottom_percent": {"Ce 4f": 93, "Np 5f": 4, "S 3p": 2, "Ce 5d": 1, "the rest": 1}, "shares_of_the_highest_filled_state_percent": {"S 3p": 48, "Np 5f": 32, "Ce 4f": 16, "Ce 5d": 2, "the rest": 1}, "shares_of_the_lowest_empty_state_percent": {"Ce 4f": 91, "Np 5f": 7, "the rest": 1}}, "ground_state": {"method": "r²SCAN", "program": "our DFT code", "energy_above_hull_meV_per_atom": 46, "magnetic_order": "antiferromagnetic"}, "notes_on_the_results": {"notes": ["Part of Ce 5d lies far down, among the s bands, which pull its lower mark down to −11.4 eV, and can pull its centre too, which comes out at −3.60 eV, so neither is given as a value.", "Part of Np 6d lies far down, among the s bands, which pull its lower mark down to −11.5 eV, and can pull its centre too, which comes out at −4.19 eV, so neither is given as a value.", "Energies are from the valence-band top, and states are counted down to −12 eV, or −17 for Ce 5d, Np 6d and S 3p. A shell may have gaps between its marks, so its centre is a mean and needn't be a level. Weight in a distant band can pull a mark far out, and the centre too.", "The remaining notes are on the crystal's structure and ground state.", "Its Ce comes out tetravalent, with no moment, which is doubtful in a compound without N, O, F or Cl: in our tests Ce was trivalent in all 30 such compounds that had a gap and a measured structure, though most of their formulas ask for that. So the real crystal, if it exists, may have moments on Ce, and then a narrower gap or none, whatever the method's usual error."]}, "run_times": {"this_property": ["Our DFT code, r²SCAN single point with density of states (30 atoms, 48 k-points, 320-point k-mesh for the density of states, spin-polarised): 6.4 min on 16 vCPUs (AMD EPYC)."]}}